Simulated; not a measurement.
{"formula": "EuReN3", "space_group": "C2/c", "property": "electric field gradients and quadrupole couplings", "method": {"name": "r²SCAN", "program": "dft", "known_error": "In our tests on 74 crystals, none a known magnet or with a U, 83 quadrupole couplings lay typically 10% from the measured ones, but small ones can be far off, and in four salts with nearly degenerate d orbitals Fe's Mössbauer splittings were mostly 1.6 to 3 times too large."}, "notes": ["The gradients are for atoms at rest. Vzz is the tensor's principal value of largest size. A coupling is the size of eQVzz/h, for the isotope's tabulated quadrupole moment Q (Stone, IAEA, INDC(NDS)-0833, 2021). A site's number counts its element's sites in the structure's order. The gradients are calculated with harder PAW data than usual, which can change the gradients at elements other than Re by about a tenth.", "Spin–orbit coupling is left out, which can move the gradients at and beside Eu and Re. In our tests it moved some heavy elements' by next to nothing, and Bi's in Bi₂Se₃ by over half.", "We haven't compared a gradient at Eu with measurement, so the known error doesn't cover it.", "The gradients are those of the magnetic state, whose order, uneven filling of the orbitals or slight distortion can give a site a gradient or an asymmetry that the structure's symmetry forbids. Where it makes a site's atoms differ, the largest is given. An NQR line leaves out the hyperfine field of that order, which would split it.", "The remaining notes are on the crystal's structure and ground state.", "r²SCAN can make the volume of a compound of divalent Eu 5% too small.", "r²SCAN puts europium's filled 4f states too high, so the real gap may be much wider than r²SCAN's.", "The ground state's band edges weren't searched for again with spin–orbit coupling, so its gap with that may be too wide. The ground state's two gaps alone don't show whether spin–orbit coupling has inverted the bands.", "r²SCAN can choose the wrong magnetic order, or give one to a crystal that really has none."], "caution": "Some of these results are doubtful; see the notes after them.", "structure": {"cell": {"a": 10.822, "b": 9.964, "c": 6.183, "beta": 108.1}, "sites": [["Eu", "4e", 0, 0.0906, 0.25], ["Eu", "4e", 0, 0.6828, 0.25], ["Re", "8f", 0.2093, 0.411, 0.2495], ["N", "8f", 0.1195, 0.111, 0.6596], ["N", "8f", 0.1343, 0.2572, 0.1561], ["N", "8f", 0.1507, 0.4806, 0.4872]], "relaxed_in": "r²SCAN", "starting_structure": "a guess, made by putting other elements into another crystal's structure, and relaxing or resizing it with learned potentials"}, "values": {"sites": {"Eu1": {"Vzz_1e21_V_per_m2": null}, "Eu2": {"Vzz_1e21_V_per_m2": 15.2, "asymmetry": 0.04, "isotope": "151Eu", "quadrupole_coupling_size_MHz": 332, "highest_NQR_line_MHz": 99.7}, "Re": {"Vzz_1e21_V_per_m2": 11.1, "asymmetry": 0.66, "Vzz_axis": "at 25° to its shortest bond (to N)", "isotope": "187Re", "quadrupole_coupling_size_MHz": 520, "highest_NQR_line_MHz": 145}, "N1": {"Vzz_1e21_V_per_m2": 2.83, "asymmetry": 0.64, "isotope": "14N", "quadrupole_coupling_size_MHz": 1.4, "highest_NQR_line_MHz": 1.27}, "N2": {"Vzz_1e21_V_per_m2": -2.66, "asymmetry": 0.82, "isotope": "14N", "quadrupole_coupling_size_MHz": 1.31, "highest_NQR_line_MHz": 1.25}, "N3": {"Vzz_1e21_V_per_m2": -1.16, "asymmetry": 0.54, "isotope": "14N", "quadrupole_coupling_size_MHz": 0.574, "highest_NQR_line_MHz": 0.508}}}, "ground_state": {"method": "r²SCAN", "program": "dft", "energy_above_hull_meV_per_atom": 0, "magnetic_order": "antiferromagnetic"}, "notes_on_the_results": {"notes": ["In 10²¹ V/m², Vzz comes out as +7.39 (asymmetry 0.08) at Eu1. That isn't given as a value, since the f shell isn't half full, and this calculation can't be relied on for which of its orbitals are filled.", "By Löwdin's projections, Re's d orbitals hold 5.05 electrons, and dxy + dx²−y² − (dxz + dyz)/2 − dz² is −0.06, with z along the axis of Vzz. These counts move charge from anions to cations, so they compare only between sites with like neighbours, and to about 0.03 electron. A positive imbalance makes Vzz more positive, but uneven p orbitals, which aren't counted, often outweigh it.", "Where the asymmetry is near 1, Vzz's sign and axis say little."]}, "run_times": {"this_property": ["r²SCAN single point with electric field gradients (40 atoms, 144 k-points, spin-polarised, 800 eV cutoff): 16 min on 32 vCPUs (Intel Xeon).", "r²SCAN single point (40 atoms, 144 k-points, spin-polarised): 6.7 min on 16 vCPUs (Intel Xeon).", "Together these used 10 vCPU-hours."]}}